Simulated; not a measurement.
{"formula": "HoSF", "space_group": "P4/nmm", "property": "lattice thermal conductivity", "of": {"temperature_K": 300}, "method": {"name": "the phonons' Boltzmann equation with three-phonon, four-phonon and isotope scattering, and wave-like tunnelling between branches, on forces from r²SCAN", "program": "Our DFT code, phono3py 4.13 and FourPhonon 1.3, with our own scripts for the force constants", "known_error": "In our test of r²SCAN near 300 K on 44 crystals that are bonded in three dimensions, it lay typically 13% above single crystals' measured values and 50% above polycrystals', and one in ten was off by a factor of 2."}, "notes": ["The conductivity is a mean over directions, for the perfect lattice as it is at 0 K, whether or not that survives to this temperature.", "The force constants were fitted to the forces in 108 randomly displaced supercells, with Born charges found by perturbation theory in our DFT code with r²SCAN.", "The strongest bonds set the cubic forces' share, which says little of a loosely held atom.", "The carriers' medians are weighted by the heat that each mode carries, and that of the free path needn't be the product of the other two. These medians follow whichever modes still carry the heat, so more scattering can raise them.", "Branches are counted from the lowest at each wavevector.", "The phonons' mesh has 2,025 wavevectors, and a listed mode's share of the heat is that of all its equivalent wavevectors together. The modes nearest Γ also stand for the longer waves that the mesh misses, so their shares, and those of the lowest frequencies, depend on the mesh.", "Tunnelling between branches is in the conductivity, and is left out of the shares of the heat and of the medians.", "The 4f levels of Ho, which scatter phonons and hold heat in a real crystal, are left out.", "Wavevectors q are in the reciprocal axes of the conventional cell.", "Our tests of these vibrations against measurement had no crystal with a partly filled 4f shell in the core.", "The remaining notes are on the crystal's structure and ground state.", "Ho is calculated as trivalent, with its 4f electrons held in the core, so their moment and levels are left out. Its PAW file is pslibrary's, regenerated with an added f projector that was set by agreement with VASP.", "The gap in r²SCAN is typically 20 to 30% too narrow, by our tests."], "caution": "The crystal's structure or ground state is in some doubt; see the notes after the results.", "structure": {"origin_choice": 2, "cell": {"a": 3.743, "c": 6.776}, "sites": [["Ho", "2c", 0.25, 0.25, 0.226], ["S", "2c", 0.25, 0.25, 0.6453], ["F", "2a", 0.75, 0.25, 0]], "relaxed_in": "r²SCAN", "starting_structure": "a measured one from the Crystallography Open Database"}, "values": {"conductivity_W_per_m_K": 5.1, "conductivity_by_axis_W_per_m_K": {"a": 5.5, "b": 5.5, "c": 4.3}, "isotopically_pure_conductivity_W_per_m_K": 5.1, "conductivity_in_100_nm_grains_W_per_m_K": 3.6, "conductivity_by_axis_within_one_100_nm_grain_W_per_m_K": {"a": 4.0, "b": 4.0, "c": 2.9}, "frequency_below_which_heat_is_carried_in_100_nm_grains_cm-1": {"50%": 84, "90%": 254}, "percent_of_heat_by_the_lowest_three_branches_in_100_nm_grains": 59, "lattice_thermal_diffusivity_mm2_per_s": 2.2, "isochoric_heat_capacity_MJ_per_m3_K": 2.35, "heat_carriers": {"median_free_path_nm": 23, "median_speed_km_per_s": 2.7, "median_lifetime_ps": 7.2, "percent_of_heat_capacity_that_carries_half_the_heat": 1.3}, "frequency_below_which_heat_is_carried_cm-1": {"50%": 66, "90%": 222}, "percent_of_heat_by_frequency_cm-1": {"0 to 50": 37, "50 to 100": 35, "100 to 150": 13, "150 to 200": 2, "200 to 250": 5, "250 to 300": 4, "over 300": 4}, "percent_of_heat_by_branch": {"1": 21, "2": 21, "3": 27, "4": 9, "5": 7, "6": 1, "7 to 18": 13}, "modes_that_carry_the_most_heat": [{"branch": 3, "at": "q = (1/15, 0, 0)", "equivalent_wavevectors": 4, "frequency_cm-1": 31, "speed_km_per_s": 5.1, "lifetime_ps": 54, "percent_of_heat": 4.7}, {"branch": 3, "at": "q = (0, 0, 1/9)", "equivalent_wavevectors": 2, "frequency_cm-1": 27, "speed_km_per_s": 4.9, "lifetime_ps": 94, "percent_of_heat": 3.5}, {"branch": 3, "at": "q = (1/15, 0, 1/9)", "equivalent_wavevectors": 8, "frequency_cm-1": 41, "speed_km_per_s": 5.0, "lifetime_ps": 23, "percent_of_heat": 3.3}, {"branch": 1, "at": "q = (1/15, 0, 1/9)", "equivalent_wavevectors": 8, "frequency_cm-1": 22, "speed_km_per_s": 2.7, "lifetime_ps": 67, "percent_of_heat": 2.7}, {"branch": 3, "at": "q = (1/15, 1/15, 0)", "equivalent_wavevectors": 4, "frequency_cm-1": 45, "speed_km_per_s": 5.2, "lifetime_ps": 31, "percent_of_heat": 2.4}, {"branch": 2, "at": "q = (1/15, 0, 0)", "equivalent_wavevectors": 4, "frequency_cm-1": 20, "speed_km_per_s": 3.3, "lifetime_ps": 59, "percent_of_heat": 2.1}, {"branch": 3, "at": "q = (1/15, 1/15, 1/9)", "equivalent_wavevectors": 8, "frequency_cm-1": 53, "speed_km_per_s": 5.0, "lifetime_ps": 13, "percent_of_heat": 1.6}, {"branch": 2, "at": "q = (1/15, 0, 1/9)", "equivalent_wavevectors": 8, "frequency_cm-1": 25, "speed_km_per_s": 3.1, "lifetime_ps": 29, "percent_of_heat": 1.6}], "heat_capacity_weighted_anharmonic_linewidth_percent_of_frequency": 2.5, "cubic_forces_at_classical_thermal_displacements_percent_of_harmonic": 14, "four_phonon_percent_of_heat_carrying_phonons_scattering": 6, "tunnelling_percent_of_conductivity": 4}, "ground_state": {"method": "r²SCAN", "program": "our DFT code", "energy_above_hull_meV_per_atom": 0, "magnetic_order_without_4f_moments": "none"}, "notes_on_the_results": {"notes": ["The conductivity would be 6% higher without four-phonon scattering, and 1% lower in the relaxation-time approximation.", "Our own correction for the longest sound waves, which phono3py's mesh samples poorly, gives 10% of the conductivity.", "The grains' walls are taken to scatter every phonon. The conductivity in grains includes 0.20 W/(m K) of tunnelling, which was calculated again with the walls' scattering added to the modes' widths. The values by axis within one grain include tunnelling.", "Tunnelling isn't calculated again for the mean values without four-phonon scattering and with one isotope of each element, but is held at 0.20 W/(m K).", "By the fitted force constants, the lowest optical mode at Γ is 87 cm⁻¹, moving the atoms mostly perpendicular to c, with 96% of its kinetic energy on Ho; and the lowest mode of the waves that double the cell, at Z, is 63 cm⁻¹, moving the atoms mostly perpendicular to c, with 88% of its kinetic energy on Ho. A mode can be low because its atoms are heavy, so these shares needn't show which atom is held most loosely.", "A separate calculation of its harmonic spectrum, by frozen waves, found no imaginary mode at its own wavevectors.", "The remaining notes are on the crystal's structure and ground state.", "Learned potentials relaxed some other structures of this formula and put them higher, and DFT didn't calculate them, so one may still be lower."]}, "run_times": {"this_property": ["Drawing of randomly displaced supercells: 1 s on 4 vCPUs (Intel Xeon).", "Our DFT code, r²SCAN single point, 106 runs: from 9 s (18 atoms, 18 k-points) to 29 s (30 atoms, 20 k-points) on 4 vCPUs (AMD EPYC), summing to 31 min.", "Our DFT code, r²SCAN single point, 6 runs: from 8 s (18 atoms, 60 k-points) to 18 s (30 atoms, 48 k-points) on 16 vCPUs (AMD EPYC), summing to 71 s.", "Our DFT code, r²SCAN DFPT permittivity and Born charges with their ground state (6 atoms, 150 k-points, 600-point k-mesh for the field's response in a reduced basis, 1,568-point k-mesh for the sum of the electric susceptibility): 69 s on 4 vCPUs (AMD EPYC).", "phono3py and FourPhonon, phonon Boltzmann transport with three-phonon scattering and randomly sampled four-phonon processes, after a fit of force constants to given forces (6 atoms, 2,025 three-phonon q-points): 5.2 min on 16 vCPUs (AMD EPYC).", "Together these used 3.8 vCPU-hours."]}}